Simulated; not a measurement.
{"formula": "PbYbBr4", "space_group": "P2/m", "property": "orbital make-up of the electronic states", "method": {"name": "r²SCAN+rVV10, with Löwdin's projections of the states", "program": "our DFT code", "known_error": "In our tests on 61 crystals, our DFT code and VASP agreed within 0.05 eV on a centre and 1 point on a share nine times in ten, but another choice of orbitals often changes a share by 10 to 60% of itself, and typically moves a centre by 0.1 eV, or by 0.3 for an early metal's d and 0.7 for a metal's p."}, "notes": ["Our DFT code projects the states on free atoms' orbitals, made orthogonal by Löwdin's method, and our own script averages over energy, so counts and shares are approximate.", "A shell's centre is the mean energy of the middle 80% of its filled states, over all its element's atoms, and its marks are the means around their 10% and 90% points. Its count includes its share of the bonds, so a formally empty shell has one too.", "Energies are from the valence-band top, and states are counted down to −12 eV, or −17 for Pb 6s, Pb 6p, Yb 5d and Br 4p. A shell may have gaps between its marks, so its centre is a mean and needn't be a level. Weight in a distant band can pull a mark far out, and the centre too.", "The shares of the highest filled and the lowest empty state are means over any states that are degenerate with them. Those within 0.3 eV can differ, since a flatter band nearby can outweigh that state.", "The rest of the states lies in shells that aren't named, such as most elements' outer s, or in no orbital, as between the atoms. Most metals' empty p shells aren't projected on, so their neighbours' counts and shares take in part of that weight.", "The d shell of Yb is wide enough to take in part of the neighbours' states, so its weight in the filled states can be too high.", "These states are calculated without spin–orbit coupling, which would split Br 4p, Pb 6p and Yb 4f, and could mix or swap the make-up of the band edges.", "The remaining notes are on the crystal's structure and ground state.", "r²SCAN binds trivalent Yb too weakly, by about 0.6 eV for each Yb atom beyond its usual error, and divalent YbCl₂ by 0.4, in our tests against measurement.", "r²SCAN puts ytterbium's filled 4f states too high, so the real gap may be much wider than r²SCAN's.", "With spin–orbit coupling a gap in r²SCAN+rVV10 is usually too narrow, so it needn't be nearer the real one than the gap without."], "values": {"filled_shells": {"Pb 6s": {"electrons_per_atom": 1.9, "centre_eV": -9.46, "lower_mark_eV": -10.4, "upper_mark_eV": -3.7}, "Pb 6p": {"electrons_per_atom": 1.2, "centre_eV": -5.79, "lower_mark_eV": -6.4, "upper_mark_eV": -4.5}, "Yb 5d": {"electrons_per_atom": 1.0, "centre_eV": -5.38, "lower_mark_eV": -7.5, "upper_mark_eV": -4.2}, "Yb 4f": {"electrons_per_atom": 13.9, "centre_eV": -0.08, "lower_mark_eV": -0.1, "upper_mark_eV": 0.0}, "Br 4p": {"electrons_per_atom": 5.3, "centre_eV": -5.07, "lower_mark_eV": -6.2, "upper_mark_eV": -4.1}}, "shares_within_0.3_eV_of_the_valence_band_top_percent": {"Yb 4f": 99}, "shares_within_0.3_eV_of_the_conduction_band_bottom_percent": {"Pb 6p": 72, "Br 4p": 11, "Yb 4f": 4, "Yb 5d": 2, "the rest": 11}, "shares_of_the_highest_filled_state_percent": {"Yb 4f": 99, "Br 4p": 1}, "shares_of_the_lowest_empty_state_percent": {"Pb 6p": 70, "Br 4p": 10, "Yb 4f": 8, "the rest": 12}}, "structure": {"cell": {"a": 6.272, "b": 4.252, "c": 7.491, "beta": 90.73}, "sites": [["Pb", "1a", 0, 0, 0], ["Yb", "1f", 0, 0.5, 0.5], ["Br", "2m", 0.253, 0, 0.3484], ["Br", "2n", 0.2649, 0.5, 0.8175]], "relaxed_in": "r²SCAN+rVV10", "starting_structure": "a calculated one from the Open Quantum Materials Database"}, "ground_state": {"method": "r²SCAN+rVV10", "program": "our DFT code", "energy_above_hull_meV_per_atom": 41, "magnetic_order": "none"}, "notes_on_the_results": {"notes": ["The remaining notes are on the crystal's structure and ground state.", "Spin–orbit coupling takes the ground state's density of states at the Fermi level from 0.00 to 2.36 per eV per atom."]}, "run_times": {"this_property": ["Our DFT code, r²SCAN+rVV10 single point with density of states (6 atoms, 140 k-points, 936-point k-mesh for the density of states): 21 s on 16 vCPUs (Intel Xeon)."]}}